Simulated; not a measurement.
{"formula": "GaSeF", "space_group": "Pnnm", "property": "electric field gradients and quadrupole couplings", "method": {"name": "r²SCAN+rVV10", "program": "dft", "known_error": "In our tests on 74 crystals, 83 quadrupole couplings of various elements lay typically 10% from the measured ones, and within 25% four times in five, though small ones can be far off."}, "notes": ["The gradients are for atoms at rest. Vzz is the tensor's principal value of largest size. A coupling is the size of eQVzz/h, for the isotope's tabulated quadrupole moment Q (Stone, IAEA, INDC(NDS)-0833, 2021).", "The remaining notes are on the crystal's structure and ground state.", "The gap in r²SCAN+rVV10 is typically 20 to 30% too narrow, by our tests."], "structure": {"cell": {"a": 5.15, "b": 11.728, "c": 3.801}, "sites": [["Ga", "4g", 0.0412, 0.1736, 0], ["Se", "4g", 0.1777, 0.6422, 0], ["F", "4g", 0.2138, 0.9288, 0]], "relaxed_in": "r²SCAN+rVV10", "starting_structure": "a calculated one from the Alexandria database"}, "values": {"sites": {"Ga": {"Vzz_1e21_V_per_m2": -3.13, "asymmetry": 0.09, "Vzz_axis": "at 16° to its shortest bond (to F)", "isotope": "69Ga", "quadrupole_coupling_size_MHz": 12.9, "highest_NQR_line_MHz": 6.48}, "Se": {"Vzz_1e21_V_per_m2": -13.4, "asymmetry": 0.21}, "F": {"Vzz_1e21_V_per_m2": 12.0, "asymmetry": 0.06}}}, "ground_state": {"method": "r²SCAN+rVV10", "program": "dft", "energy_above_hull_meV_per_atom": 99, "magnetic_order": "none"}, "notes_on_the_results": {"notes": ["Among the atoms of Ga, Vzz lies along 2 different directions.", "By Löwdin's projections, Ga's p orbital along the axis of Vzz holds 0.42 electrons, and the two across it 0.54 each on average. These counts move charge from anions to cations, so they compare only between sites with like neighbours, and to about 0.03 electron. In our tests an imbalance of under 0.2 electron followed the gradient poorly."]}, "run_times": {"this_property": ["r²SCAN+rVV10 single point with electric field gradients (12 atoms, 180 k-points): 22 s on 4 vCPUs (AMD EPYC).", "r²SCAN+rVV10 single point (12 atoms, 180 k-points): 28 s on 4 vCPUs (AMD EPYC).", "Together these used 3.3 vCPU-minutes."]}}